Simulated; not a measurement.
{"formula": "Zr3InB", "space_group": "Pm-3m", "property": "orbital make-up of the electronic states", "method": {"name": "r²SCAN, with Löwdin's projections of the states", "program": "our DFT code", "known_error": "In our tests on 61 crystals, our DFT code and VASP agreed within 0.05 eV on a centre and 1 point on a share nine times in ten, but another choice of orbitals often changes a share by 10 to 60% of itself, and typically moves a centre by 0.1 eV, or by 0.3 for an early metal's d and 0.7 for a metal's p."}, "notes": ["Our DFT code projects the states on free atoms' orbitals, made orthogonal by Löwdin's method, and our own script averages over energy, so counts and shares are approximate.", "A shell's centre is the mean energy of the middle 80% of its filled states, over all its element's atoms, and its marks are the means around their 10% and 90% points. Its count includes its share of the bonds, so a formally empty shell has one too.", "Energies are from the Fermi level, and states are counted down to −17 eV. A shell may have gaps between its marks, so its centre is a mean and needn't be a level. Weight in a distant band can pull a mark far out, and the centre too.", "Densities of states are of both spins, and are converged to about 5%, except beside narrow peaks and in dips. Those at the Fermi level are averaged over about 0.1 eV, so beside a steep edge they take in its tail.", "The rest of the states lies in shells that aren't named, such as most elements' outer s, or in no orbital, as between the atoms. Most metals' empty p shells aren't projected on, so their neighbours' counts and shares take in part of that weight.", "These states are calculated without spin–orbit coupling, which would split In 5p."], "structure": {"cell": {"a": 4.658}, "sites": [["Zr", "3c", 0, 0.5, 0.5], ["In", "1a", 0, 0, 0], ["B", "1b", 0.5, 0.5, 0.5]], "relaxed_in": "r²SCAN", "starting_structure": "a calculated one from the Alexandria database"}, "values": {"filled_shells": {"Zr 4d": {"electrons_per_atom": 2.9, "centre_eV": -1.99, "lower_mark_eV": -5.3, "upper_mark_eV": -0.4}, "In 5s": {"electrons_per_atom": 1.2, "centre_eV": -5.94, "lower_mark_eV": -6.5, "upper_mark_eV": -4.7}, "In 5p": {"electrons_per_atom": 2.6, "centre_eV": -1.98, "lower_mark_eV": -3.7, "upper_mark_eV": -1.3}, "B 2p": {"electrons_per_atom": 2.6, "centre_eV": -2.35, "lower_mark_eV": -4.0, "upper_mark_eV": -0.9}}, "states_at_the_fermi_level_per_eV_per_atom": 0.55, "mean_states_per_eV_per_atom_in_ranges_from_the_fermi_level": {"−1.5 to 0 eV": 0.63, "−0.3 to 0 eV": 0.52, "0 to 0.3 eV": 0.54, "0 to 1.5 eV": 0.79}, "shares_at_the_fermi_level_percent": {"Zr 4d": 92, "B 2p": 3, "In 5p": 1, "the rest": 4}, "states_at_the_fermi_level_per_eV_per_atom_of_its_element": {"Zr 4d": 0.85, "In 5s": 0.0, "In 5p": 0.015, "B 2p": 0.088}}, "ground_state": {"method": "r²SCAN", "program": "our DFT code", "energy_above_hull_meV_per_atom": 39, "magnetic_order": "none"}, "notes_on_the_results": {"notes": ["Within 1.5 eV of the Fermi level the density of states, per eV and atom and averaged over about 0.1 eV, is highest (2.33) at the lower end of that range. Within 1.5 eV of the Fermi level it is lowest (0.18) at −1.00 eV."]}, "run_times": {"this_property": ["Our DFT code, r²SCAN single point with density of states (5 atoms, 8×8×8 k-mesh, 14×14×14 k-mesh for the density of states): 25 s on 4 vCPUs (Intel Xeon)."]}}